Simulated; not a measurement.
{"formula": "Sc5ZrPt6", "space_group": "Immm", "property": "Bader charges", "method": {"name": "r²SCAN, with Bader's analysis of the density", "program": "our DFT code", "known_error": "In our tests on over 100 crystals, our DFT code's and VASP's mean charges of an element differed by 0.01 e in the median, and by about 0.3 e at most, in perchlorates, where our DFT code's match a calculation with all the electrons."}, "notes": ["A Bader charge is not an oxidation state: in a salt it's usually smaller, and in an alloy it also counts how the atoms share the space.", "Our own script averages the atoms' charges, and gives any maximum of the density on a bond between two like atoms of a non-metal or metalloid to those atoms.", "Electrons between the atoms, as in an electride, count as an atom's unless the density has a maximum there.", "The values leave out spin–orbit coupling."], "values": {"mean_charges_e": {"Sc": 1.68, "Zr": 1.82, "Pt": -1.71}, "mean_basin_volumes_Å3": {"Sc": 10.2, "Zr": 12.6, "Pt": 25.3}}, "structure": {"cell": {"a": 4.656, "b": 6.626, "c": 13.965}, "sites": [["Sc", "2a", 0, 0, 0], ["Sc", "4i", 0, 0, 0.3298], ["Sc", "4j", 0.5, 0, 0.166], ["Zr", "2d", 0.5, 0, 0.5], ["Pt", "4h", 0, 0.242, 0.5], ["Pt", "8l", 0, 0.2514, 0.1642]], "relaxed_in": "r²SCAN", "starting_structure": "a calculated one from the Alexandria database"}, "ground_state": {"method": "r²SCAN", "program": "our DFT code", "energy_above_hull_meV_per_atom": 52, "magnetic_order": "none"}, "run_times": {"this_property": ["Our DFT code, r²SCAN single point with Bader charges (12 atoms, 432 k-points): 9 s on 16 vCPUs (AMD EPYC)."]}}